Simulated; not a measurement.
{"formula": "GaSnS2", "space_group": "I4/mcm", "property": "phonon spectrum", "method": {"name": "harmonic phonons by finite displacements in r²SCAN", "program": "Our DFT code for the forces and phonopy 4.13 for the interpolation, with our own scripts for the force constants and sums", "known_error": "In our tests of r²SCAN, 11 of 136 crystals with a measured structure had an imaginary mode, and in 7 crystals whose lowest mode was at 20i to 73i cm⁻¹, VASP's lay within 9 cm⁻¹ of it."}, "notes": ["The force constants are from frozen waves at 4 distinct wavevectors, on a superlattice that is at least 12 Å across.", "The electrons are smeared by 0.15 eV, which weakens any anomaly that comes from the Fermi surface.", "The zone's boundary is listed only where a wave doubles the cell.", "In a metal an imaginary mode can depend on the functional: in our test on a compound without moments, one of about 70i cm⁻¹ in r²SCAN was a real 75 in PBEsol.", "The k-points can move a metal's low modes far: in our tests a denser mesh raised one by half in one metal, and made a large imaginary one real in another.", "The dispersion's lines are in the reciprocal axes of the conventional cell, and run from Γ up to the wave that doubles the primitive cell. A point with * is interpolated, which is least sure for the lowest branches, and can make a real mode imaginary.", "A negative frequency is an imaginary one.", "Wavevectors q are in the reciprocal axes of the conventional cell. After ≡ comes the shortest equivalent one.", "The values leave out spin–orbit coupling."], "caution": "Some of these results are doubtful; see the notes after them.", "values": {"has_imaginary_modes": true, "most_imaginary_frequency_cm-1": -67, "most_imaginary_at": "q = (1/2, 1/2, 0)", "highest_frequency_cm-1": 373, "optical_frequencies_at_gamma_cm-1": [46, 46, 62, 68, 68, 101, 101, 118, 118, 152, 163, 172, 206, 268, 279, 279, 288, 301, 301, 314, 373], "frequencies_at_zone_boundary_cm-1": {"q = (1/2, 1/2, 0)": [-67, 24, 40, 42, 47, 61, 70, 75, 85, 89, 97, 100, 151, 194, 194, 214, 268, 275, 283, 288, 308, 316, 331, 359], "q = (0, 0, 1) ≡ (1, 0, 0)": [-51, -51, 40, 40, 49, 54, 54, 57, 96, 96, 134, 140, 140, 161, 185, 210, 269, 269, 274, 294, 317, 317, 318, 372], "q = (1/2, 0, 1/2)": [40, 40, 55, 55, 72, 72, 86, 86, 120, 120, 130, 130, 142, 142, 171, 171, 276, 276, 284, 284, 316, 316, 347, 347]}, "dispersion_cm-1": {"(ζ, 0, 0)": {"ζ = 0": [0, 0, 0, 46, 46, 62, 68, 68, 101, 101, 118, 118, 152, 163, 172, 206, 268, 279, 279, 288, 301, 301, 314, 373], "ζ = 1/4*": [11, 15, 41, 50, 50, 61, 67, 74, 100, 101, 113, 123, 152, 153, 173, 208, 267, 279, 279, 288, 304, 306, 317, 370], "ζ = 1/2*": [22, 32, 47, 52, 58, 59, 65, 76, 97, 101, 106, 134, 146, 147, 173, 211, 266, 277, 279, 290, 311, 316, 320, 367], "ζ = 3/4*": [-32, 25, 44, 46, 46, 55, 55, 57, 96, 98, 123, 135, 139, 168, 173, 211, 267, 272, 277, 292, 315, 319, 320, 369], "ζ = 1": [-51, -51, 40, 40, 49, 54, 54, 57, 96, 96, 134, 140, 140, 161, 185, 210, 269, 269, 274, 294, 317, 317, 318, 372]}, "(ζ, ζ, 0)": {"ζ = 0": [0, 0, 0, 46, 46, 62, 68, 68, 101, 101, 118, 118, 152, 163, 172, 206, 268, 279, 279, 288, 301, 301, 314, 373], "ζ = 1/8*": [9, 10, 30, 44, 52, 62, 63, 73, 101, 101, 108, 128, 152, 155, 175, 207, 268, 279, 279, 288, 303, 303, 316, 371], "ζ = 1/4*": [13, 21, 38, 51, 53, 58, 59, 82, 85, 99, 101, 130, 152, 156, 184, 210, 267, 278, 281, 288, 306, 309, 321, 367], "ζ = 3/8*": [-46, 29, 32, 41, 53, 60, 68, 69, 85, 98, 100, 104, 151, 183, 192, 213, 267, 276, 283, 288, 307, 314, 328, 362], "ζ = 1/2": [-67, 24, 40, 42, 47, 61, 70, 75, 85, 89, 97, 100, 151, 194, 194, 214, 268, 275, 283, 288, 308, 316, 331, 359]}, "(0, 0, ζ)": {"ζ = 0": [0, 0, 0, 46, 46, 62, 68, 68, 101, 101, 118, 118, 152, 163, 172, 206, 268, 279, 279, 288, 301, 301, 314, 373], "ζ = 1/4*": [-12, -12, 50, 50, 59, 59, 66, 90, 90, 91, 134, 134, 147, 166, 177, 183, 277, 277, 280, 284, 302, 302, 329, 366], "ζ = 1/2*": [-38, -38, 49, 49, 56, 56, 86, 86, 111, 124, 139, 142, 147, 147, 169, 185, 273, 273, 282, 291, 307, 307, 349, 353], "ζ = 3/4*": [-48, -48, 42, 42, 54, 54, 82, 88, 93, 93, 130, 144, 144, 164, 186, 189, 270, 270, 279, 293, 314, 314, 328, 368], "ζ = 1": [-51, -51, 40, 40, 49, 54, 54, 57, 96, 96, 134, 140, 140, 161, 185, 210, 269, 269, 274, 294, 317, 317, 318, 372]}}, "density_of_states": {"bin_width_cm-1": 20, "percent_of_modes": [1, 4, 13, 9, 11, 5, 6, 5, 5, 5, 1, 0, 0, 10, 7, 8, 4, 3, 2], "percent_imaginary": 2.5}, "mean_frequency_cm-1": null, "zero_point_energy_meV_per_atom": null, "vibrational_entropy_J_per_K_mol_atoms": null, "isochoric_heat_capacity_J_per_K_mol_atoms": null}, "structure": {"cell": {"a": 7.84, "c": 6.265}, "sites": [["Ga", "4b", 0, 0.5, 0.25], ["Sn", "4c", 0, 0, 0], ["S", "8h", 0.1539, 0.6539, 0]], "relaxed_in": "r²SCAN", "starting_structure": "a calculated one from the Alexandria database"}, "ground_state": {"method": "r²SCAN", "program": "our DFT code", "energy_above_hull_meV_per_atom": 116, "magnetic_order": "none"}, "notes_on_the_results": {"notes": ["The imaginary modes weren't calculated again with more k-points, although too few can make one where the bands are steep.", "There are imaginary modes at 2 of the 4 wavevectors that were calculated. The lowest calculated mode is 67i cm⁻¹ at q = (1/2, 1/2, 0). It has 90% of its kinetic energy on S and 10% on Sn, and moves the atoms mostly perpendicular to c. S moves furthest. So the crystal, as calculated, would distort at 0 K, unless zero-point motion prevents it. Heat can make such a structure stable, which harmonic phonons can't show.", "The sums over the modes don't count as values, since they need every mode to be real. With every imaginary mode, which is 2.5% of all, taken as a real one of the same size, the sums over the zone give a mean frequency of 167 cm⁻¹, a zero-point energy of 31.0 meV per atom, and at 298 K an entropy of 38.0 and a heat capacity of 23.2 J/(K·mol of atoms). The lowest gap in the spectrum runs from 214 to 266 cm⁻¹."]}, "run_times": {"this_property": ["Our DFT code, r²SCAN single point (8 atoms, 8×8×8 k-mesh): 18 s on 4 vCPUs (Intel Xeon).", "Our DFT code, r²SCAN single point, 20 runs: from 16 s (8 atoms, 8×8×8 k-mesh) to 63 s (16 atoms, 256 k-points) on 16 vCPUs, summing to 13 min.", "phonopy, phonon spectrum and thermal properties from given force constants (8 atoms): 1 s on 4 vCPUs (AMD EPYC).", "phonopy, phonon density of states from given force constants (8 atoms): 2 s on 4 vCPUs (AMD EPYC).", "phonopy, phonon dispersion from given force constants (8 atoms): 1 s on 4 vCPUs (AMD EPYC).", "Together these used 3.5 vCPU-hours."]}}